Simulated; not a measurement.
{"formula": "CuAlTe2", "space_group": "I-42d", "property": "refractive index and optical absorption", "method": {"name": "r²SCAN+rVV10 by independent particles, moved to HSE06's gap, without excitons, local fields, phonons or spin–orbit coupling", "program": "dft", "known_error": "In our tests on 54 crystals with direct gaps over 1.2 eV, it missed the refractive index measured below the gap by 3% on average, while Abbe numbers were about a quarter too high, and absorption near the edge was often only half the measured."}, "notes": ["The onsets share the error of HSE06's gap. In our tests on 80 compounds of Cu or Ag, HSE06 missed the measured gap by 0.35 eV on average, and was usually too narrow.", "The remaining notes are on the crystal's structure and ground state.", "r²SCAN+rVV10 puts Cu's and Ag's filled d levels too high, so such a compound's gap is typically 0.6 to 1.1 eV too narrow, and can close.", "With spin–orbit coupling a gap in r²SCAN+rVV10 is usually too narrow, so it needn't be nearer the real one than the gap without."], "caution": "Some of these results are doubtful; see the notes after them.", "structure": {"cell": {"a": 6.015, "c": 11.953}, "sites": [["Cu", "4a", 0, 0, 0], ["Al", "4b", 0, 0, 0.5], ["Te", "8d", 0.2408, 0.25, 0.125]], "relaxed_in": "r²SCAN+rVV10", "starting_structure": "a calculated one from the Materials Project"}, "values": {"refractive_index_at_long_wavelengths": 2.84, "electronic_permittivity": 8.04, "refractive_index_at_589_nm": 3.18, "birefringence_at_long_wavelengths": 0.011, "birefringence_at_589_nm": 0.001, "abbe_number": null, "onset_of_direct_absorption_at_1_per_μm_eV": 2.36, "onset_above_band_gap_eV": 0.1, "onset_of_direct_absorption_at_10_per_μm_eV": 2.95, "direct_absorption_at_589_nm_per_μm": 0, "efficiency_of_an_ideal_solar_cell_0.5_μm_thick_by_direct_absorption_percent": 14.6}, "measured": ["Measured: refractive index 3.3 (chalcopyrite)."], "ground_state": {"method": "r²SCAN+rVV10", "program": "dft", "energy_above_hull_meV_per_atom": 0, "magnetic_order": "none"}, "notes_on_the_results": {"notes": ["Every transition is moved up by 0.57 eV, which makes the least direct gap 2.26 eV, as in HSE06. That is also its band gap.", "The transition across r²SCAN+rVV10's least direct gap, at Γ, is allowed: its Kane energy 2|p|²/m is 3.2 eV, as a mean over polarisations (0.00 across c and 9.5 along c). That is summed over the 2 transitions within about 0.03 eV of the lowest. Another strong transition lies only 0.07 eV higher, and isn't counted.", "The polarisations' onsets lie close together: their spread, from where one reaches 1 per μm to where all do, is 0.07 eV.", "Up to 9 eV, the mean ε₂, smoothed, has peaks of 13 at 4.3 eV and 15 at 6.0 eV.", "The mean index rises by 0.3786 from 656 to 486 nm, for an Abbe number of 5.8, which doesn't count, since the crystal absorbs at or near those wavelengths.", "Sunlight (AM1.5G) offers 9.5 mA/cm² above the band gap of 2.26 eV, of which a film 500 nm thick on a mirror, with no reflection at its front, absorbs 8.1. With only the radiative loss of a perfect absorber with that gap, a film's efficiency would be 14.6%.", "Spin–orbit coupling, which is left out, narrows the least direct gap by 0.22 eV, and may move the onsets by as much. The absorption at 589 nm could then be much stronger."]}, "run_times": {"this_property": ["HSE06 single point with band energies (8 atoms, 75 k-points, bands at 4 k-points): 56 s on 16 vCPUs (AMD EPYC).", "r²SCAN+rVV10 single point with independent-particle optics, 2 runs (8 atoms, 75 k-points): 27 s (1 k-point for the optics, 15 empty bands) and 1.9 min (40 empty bands) on 4 vCPUs (AMD EPYC).", "Together these used 24 vCPU-minutes."]}}